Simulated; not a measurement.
{"formula": "SrBiO2(NO3)", "space_group": "Cm", "property": "second-order optical susceptibility", "method": {"name": "r²SCAN perturbation theory to third order, for the electrons at low frequency with the ions held", "program": "The DFT code, with our own scripts for the figures over directions", "known_error": "In our tests on 17 crystals with gaps over 1.5 eV in r²SCAN, a main entry was typically 15% from the one measured with infrared light and at worst 3 times it, in NaNO₂, and small entries were far rougher."}, "notes": ["The response has local fields but no excitons, and keeps r²SCAN's own gap, which is about 2.4 eV on its k-mesh, though a mesh can miss the band edges.", "d is half of χ⁽²⁾, in Voigt's notation with x, y and z along a, b and c. Symmetry, and Kleinman's at low frequency, gives the entries that aren't listed, and all change sign in the inverted crystal.", "A powder's d is Kurtz and Perry's root mean square over orientations, which ignores phase matching. The largest d is a size, without its sign.", "Miller's ratio is the powder's d over the cube of the mean linear susceptibility.", "Where a cation has a lone pair, as Pb, Bi and Sn can, r²SCAN can greatly overstate the polar distortion, as it did in PbTiO₃ and Sn₂P₂S₆.", "The tests that give the known error had no compound of Bi.", "The values leave out spin–orbit coupling."], "caution": "The crystal's structure or ground state is in some doubt; see the notes after the results.", "values": {"powder_d_pm_per_V": 2.99, "largest_d_with_pump_and_harmonic_polarised_alike_pm_per_V": 4.51, "light_polarised_for_that_d": "at θ = 73° from z and φ = 47° from x", "d_pm_per_V": {"d11": -3.87, "d32": -2.43, "d12": -2.4, "d33": -0.56, "d31": -0.32, "d13": 0.25}, "refractive_indices_for_light_polarised": {"at θ = 2° from z and φ = 0° from x": 1.789, "along b": 1.844, "at θ = 88° from z and φ = 180° from x": 1.924}, "miller_ratio_pm_per_V": 0.208}, "structure": {"cell": {"a": 5.688, "b": 14.468, "c": 5.83, "beta": 90.49}, "sites": [["Sr", "4b", 0, 0.1569, 0], ["Bi", "4b", -0.0013, 0.3187, 0.4971], ["N", "2a", 0.479, 0, 0.0293], ["N", "2a", 0.9817, 0, 0.5257], ["O", "2a", 0.0501, 0, 0.7326], ["O", "2a", 0.2827, 0, 0.1253], ["O", "4b", 0.0749, 0.4246, 0.9819], ["O", "4b", 0.2475, 0.2484, 0.7278], ["O", "4b", 0.2476, 0.2493, 0.2672], ["O", "4b", 0.4475, 0.4249, 0.4265]], "relaxed_in": "r²SCAN", "starting_structure": "a calculated one from the Alexandria database"}, "ground_state": {"method": "r²SCAN", "program": "dft", "energy_above_hull_meV_per_atom": 0, "magnetic_order": "none"}, "notes_on_the_results": {"notes": ["The remaining notes are on the crystal's structure and ground state.", "Learned potentials relaxed some other structures of this formula and put them higher, and DFT didn't calculate them, so one may still be lower.", "Without spin–orbit coupling, a wide gap in r²SCAN of an oxide of Bi is typically within about 10% of the measured edge of absorption."]}, "run_times": {"this_property": ["r²SCAN DFPT Raman tensors and χ⁽²⁾ with their ground state (16 atoms, 4×4×4 k-mesh, further k-points of its own for the field's response): 53 s on 16 vCPUs (AMD EPYC)."]}}